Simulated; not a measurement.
{"formula": "K2Ca(SO4)2·H2O", "space_group": "P2_1/m", "property": "a calculation that gave no result", "of": {"calculation": "Bader's analysis"}, "method": {"name": "Bader's analysis, for the crystal as relaxed in r²SCAN", "program": "dft"}, "notes": ["The remaining notes are on the crystal's structure and ground state.", "The gap in r²SCAN is typically 20 to 30% too narrow, by our tests."], "structure": {"cell": {"a": 6.23, "b": 7.119, "c": 9.741, "beta": 103.94}, "sites": [["K", "4f", 0.1954, 0.0078, 0.3359], ["Ca", "2e", 0.3333, 0.25, 0.9673], ["H", "4f", 0.4038, 0.6397, 0.7518], ["S", "2e", 0.2665, 0.25, 0.6381], ["S", "2e", 0.8393, 0.25, 0.9886], ["O", "2e", 0.0182, 0.25, 0.1183], ["O", "2e", 0.0525, 0.25, 0.5314], ["O", "2e", 0.4499, 0.25, 0.5657], ["O", "2e", 0.5009, 0.25, 0.2231], ["O", "2e", 0.9427, 0.25, 0.8664], ["O", "4f", 0.2804, 0.0828, 0.7317], ["O", "4f", 0.3063, 0.5832, 0.0199]], "relaxed_in": "r²SCAN", "starting_structure": "a measured one from the Crystallography Open Database"}, "ground_state": {"method": "r²SCAN", "program": "dft", "energy_above_hull_meV_per_atom": 0, "magnetic_order": "none"}, "notes_on_the_results": {"notes": ["The DFT code has no result, since this run didn't finish."]}, "run_times": {"this_calculation": ["r²SCAN single point with Bader charges, stopped by an error, 3 runs (32 atoms, 90 k-points): 2.0 to 3.1 min each on 16 vCPUs (AMD EPYC), summing to 7.1 min."]}}